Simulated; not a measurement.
{"subject": "Diffusion of one Ta adatom on Cu(111)", "series": ["Adatoms on Cu(111), in which the adatom changes", "Ta adatoms on metals' close-packed faces, in which the substrate's metal changes"], "substrate": "The cell has Cu₆₄ and one adatom, in 10.07 × 10.07 Å at 60°, and is 21.7 Å high. It was cut from the fcc crystal (a = 3.561 Å in r²SCAN+rVV10), with close-packed rows along x, and its lowest 32 atoms are held. The clean slab was relaxed in each semilocal method, also from one random shake, which found nothing lower by over 0.02 eV. No other reconstruction was tried, whatever the real face does.", "method": {"r²SCAN+rVV10": "Plane-wave PAW in the DFT code, with a cutoff of 450 eV (the middle of a smooth one), 3 × 3 k-points centred on Γ, Gaussian smearing of 0.15 eV extrapolated to zero, and a dipole correction. Spin is collinear, with a free moment. Each site and saddle is converged to 0.03 eV/Å on DFT's own forces, and each saddle's DFT curvature along its path is negative or nearly zero, unless a doubt says otherwise. Forces had an SCF tolerance of 1e-6 eV an atom, which is looser than the default. Each energy had the default, and the program's search for lower electronic states.", "PBEsol": "Converged in the same way at its own lattice constant (+0.1%), with a cutoff of 420 eV. Its points began at r²SCAN+rVV10's, and it had no search of its own for other sites or paths.", "RPBE": "Converged in the same way at its own lattice constant (+3.2%), with a cutoff of 420 eV. Its points began at r²SCAN+rVV10's, and it had no search of its own for other sites or paths.", "search": "The learned potential PET-MAD-S v1.6.0 and then PET-OMat-S v1.0.0, corrected to this case's 14 r²SCAN+rVV10 points, proposed the structures. From 6 unlike places it found 2 sites and traced 2 paths between sites, and 2 exchanges with one surface atom, of which DFT followed the lowest if it came within about 0.6 eV of the hops. Every energy here is DFT's, but which sites a saddle joins, and the stability of each point in other directions, rest on that corrected potential. An exchange that DFT didn't follow can still end far below the adatom's lowest site.", "left_out": "The energies have no zero-point or thermal part, and no spin–orbit coupling. The cell is neutral, and the surface has no defects but those named."}, "known_errors": ["Against 87 measured barriers on flat faces, mostly of metals, r²SCAN+rVV10's median error is 26% (0.08 eV), more often too high than too low, which misses our mark of 20%. Between cases that share an adatom or a substrate and differ by over 0.1 eV, it has the right order in 169 of 186 pairs, with a mean error of 47% of the mean difference. The measurements have errors too, and those of different laboratories sometimes differ severalfold. On the 67 that all three have, the median errors are 25% in r²SCAN+rVV10, 26% in PBEsol and 19% in RPBE.", "Against 26 measured adsorption energies of metal atoms, nearly all on metals, r²SCAN+rVV10's median error is 26% (0.53 eV; always guessing the measured median gives 15%), and it binds too strongly in 21. That misses our mark of 10%.", "A harder search from other starts, begun on another potential, was made for 24 random cases of this sort. It changed none of 31 barriers by over 0.03 eV, and 2 more had a value in only one of the searches. Rearranged structures are only met by chance, and it met one over 0.1 eV below the usual search's lowest in 1 of those cases. In one its lowest site was 1.6 eV (20%) higher.", "In 15 random cases on flat metals, two more layers with a finer k-mesh and more vacuum changed barriers by a mean of 0.01 eV (2% of their mean size) and at most 0.03 eV, and adsorption energies by a mean of 0.04 eV (1% or less of their mean size) and at most 0.14 eV. In 1 case the larger cell gave no barrier. In one more the two cells' lowest sites were unlike structures, 2.8 eV apart.", "In 11 random cases on flat metals, a wider cell changed barriers by a mean of 0.01 eV (3% of their mean size) and at most 0.07 eV, and adsorption energies by a mean of 0.04 eV (1% of their mean size) and at most 0.11 eV. In one more the two cells' lowest sites were unlike structures, 1.1 eV apart."], "meanings": "An adsorption energy is from the clean slab and the free atom, and is negative where the atom binds. A barrier for hopping is the highest saddle on the lowest route that was found from the adatom's lowest site to a copy of it, less that site's energy. A structure counts as rearranged, and not as a site, if an atom of the slab has left its place, or if the adatom lies over 2 Å below where it would touch the slab from above (by covalent radii).", "energies_eV": {"barrier for hopping, in the easiest direction": {"r²SCAN+rVV10": 0.027, "PBEsol": 0.05, "RPBE": 0.037}, "adsorption energy": {"r²SCAN+rVV10": -4.079, "PBEsol": -4.58, "RPBE": -3.331}}, "agreement_between_methods": ["The barrier for hopping spans 0.023 eV among these 3 methods, or 61% of their mean size.", "The adsorption energy spans 1.249 eV among these 3 methods, or 31% of their mean size.", "They agree on the sign of each energy that more than one of them gives."], "rates_per_second": {"about": "At 25, 100, 250 and 400 °C, for crossing one copy of that saddle from the site that its barrier counts from, by transition-state theory with no tunnelling or recrossing. Every method takes r²SCAN+rVV10's prefactors, which treat the adatom alone, on a held slab, as a quantum harmonic oscillator. The prefactors haven't been checked against measurements, and an error of 0.1 eV in a barrier changes a rate 49-fold at 25 °C and 5.6-fold at 400 °C.", "hopping, in the easiest direction": {"prefactor": "1.7e12, 1.7e12, 1.7e12, 1.7e12 (from vibrations of 1.2, 2.6 and 4.1 THz at the site, and 2.0 and 3.6 THz across the saddle)", "note": "The barrier is under 3 kT from 25 °C in r²SCAN+rVV10, PBEsol and RPBE. The motion is then no longer by separate hops, and the rate is only a scale.", "r²SCAN+rVV10": "5.9e11, 7.3e11, 9.3e11, 1.1e12", "PBEsol": "2.4e11, 3.6e11, 5.6e11, 7.1e11", "RPBE": "4.0e11, 5.4e11, 7.4e11, 8.9e11", "fastest_over_slowest": "2.4, 2, 1.7, 1.5"}}, "routes_in_r²SCAN+rVV10": {"barrier for hopping, in the easiest direction": "Routes of this height span the whole plane. On the corrected potential one of them has 3 moves, of 0.7, 0.6 and 1.4 Å, and advances by (2.5, 0.0) Å."}, "sites_and_saddles_in_r²SCAN+rVV10": {"lowest site": {"place": "a bridge", "nearest_neighbours_A": "2 Cu at 2.37, 1 Cu at 2.65, 1 Cu at 2.71", "height_over_the_clean_slab's_outermost_atom_A": 1.8, "most_displaced_atom_of_the_slab": "Cu, by 0.19 Å", "adatom's_Bader_charge_e": 0.67, "adatom's_Hirshfeld_moment_muB": 1.78, "cell's_moment_muB": 2.49, "change_in_the_work_function_eV": -0.93, "atoms_around_the_adatom_A": "Ta 0.00 0.00 0.00; Cu 1.41 0.06 -1.91; Cu -1.41 0.06 -1.91; Cu 0.00 -2.06 -1.67; Cu 0.00 2.14 -1.66; Cu -2.53 -2.13 -1.77; Cu 2.53 -2.13 -1.77; Cu -2.53 2.25 -1.76; Cu 2.53 2.25 -1.76; Cu 0.00 -0.67 -3.84"}, "saddle of the hop": {"energy_over_the_lowest_site_eV": 0.027, "place": "an fcc hollow (above no atom of the second layer)", "nearest_neighbours_A": "2 Cu at 2.42, 1 Cu at 2.46", "height_over_the_clean_slab's_outermost_atom_A": 1.84, "most_displaced_atom_of_the_slab": "Cu, by 0.11 Å", "adatom's_Bader_charge_e": 0.64, "adatom's_Hirshfeld_moment_muB": 2.04, "cell's_moment_muB": 2.79, "change_in_the_work_function_eV": -0.89, "adatom's_rough_share_of_the_motion_along_the_path": 0.73, "atoms_around_the_adatom_A": "Ta 0.00 0.00 0.00; Cu -1.34 -0.66 -1.91; Cu 1.35 -0.66 -1.90; Cu 0.01 1.61 -1.86; Cu 0.01 -2.76 -1.74; Cu -2.49 1.54 -1.77; Cu 2.50 1.54 -1.77; Cu 0.01 -1.35 -3.89; Cu -1.25 0.83 -3.89; Cu 1.27 0.83 -3.89"}, "other site 1": {"energy_over_the_lowest_site_eV": 0.009, "place": "an hcp hollow (above an atom of the second layer)", "nearest_neighbours_A": "2 Cu at 2.42, 1 Cu at 2.43", "height_over_the_clean_slab's_outermost_atom_A": 1.82, "most_displaced_atom_of_the_slab": "Cu, by 0.12 Å", "adatom's_Bader_charge_e": 0.65, "adatom's_Hirshfeld_moment_muB": 1.98, "cell's_moment_muB": 2.72, "change_in_the_work_function_eV": -0.86, "atoms_around_the_adatom_A": "Ta 0.00 0.00 0.00; Cu 1.30 0.78 -1.88; Cu -0.06 -1.55 -1.86; Cu -1.38 0.77 -1.85; Cu 2.43 -1.43 -1.74; Cu -0.05 2.88 -1.75; Cu -2.54 -1.44 -1.76; Cu -0.05 0.00 -3.86"}}, "clean_surface": {"work_function_eV": {"r²SCAN+rVV10": 4.93, "PBEsol": 4.93, "RPBE": 4.6}, "top_layer's_d_band_centre_from_the_Fermi_level_eV": {"r²SCAN+rVV10": {"Cu": -2.63}}}, "free_atom": {"moment_muB": {"r²SCAN+rVV10": 3.0, "PBEsol": 3.0, "RPBE": 3.0}}, "run_times": ["r²SCAN+rVV10 relaxation of a bulk metal in the DFT code (1 atoms): 8 s on 8 vCPUs (AMD EPYC).", "r²SCAN+rVV10 relaxation of a clean slab (64 atoms): 268 s on 16 vCPUs (AMD EPYC).", "search for sites and paths on the learned potential PET-MAD-S v1.6.0 (65 atoms): 136 s on 8 vCPUs (AMD EPYC).", "r²SCAN+rVV10 single points that steer the search in the DFT code, 3 runs (65 atoms): 138 to 283 s each on 16 vCPUs (AMD EPYC, AMD EPYC 9755, Intel Xeon).", "search for sites and paths on the learned potential PET-OMat-S v1.0.0, corrected to the DFT points so far, 4 runs (65 atoms): 52 to 147 s each on 8 vCPUs (AMD EPYC, Intel Xeon).", "r²SCAN+rVV10 points that settle a minimum, and its search for lower states, in the DFT code, 3 runs (65 atoms): 332 to 488 s each on 16 vCPUs (Intel Xeon).", "r²SCAN+rVV10 points that settle a saddle, and its search for lower states, in the DFT code, 2 runs (65 atoms): 884 to 1,018 s each on 16 vCPUs (AMD EPYC 9755, Intel Xeon 6975P-C).", "r²SCAN+rVV10 single point of a clean slab, with the search for lower states, in the DFT code (64 atoms): 239 s on 16 vCPUs (AMD EPYC).", "r²SCAN+rVV10 states of a free atom in the DFT code (1 atoms): 49 s on 8 vCPUs (AMD EPYC).", "r²SCAN+rVV10 single points for the adatom's vibrations in the DFT code, 2 runs (65 atoms): 510 to 1,110 s each on 16 vCPUs (Intel Xeon).", "PBEsol relaxation of a bulk metal in the DFT code (1 atoms): 7 s on 8 vCPUs (AMD EPYC).", "PBEsol relaxation of a clean slab, 2 runs (64 atoms): 11 to 136 s each on 16 vCPUs (AMD EPYC).", "PBEsol single point of a clean slab, with the search for lower states, in the DFT code (64 atoms): 141 s on 16 vCPUs (AMD EPYC).", "PBEsol states of a free atom in the DFT code (1 atoms): 16 s on 8 vCPUs (AMD EPYC).", "PBEsol points that settle a minimum, and its search for lower states, in the DFT code, 2 runs (65 atoms): 308 to 732 s each on 16 vCPUs (Intel Xeon).", "PBEsol points that settle a saddle, and its search for lower states, in the DFT code, 2 runs (65 atoms): 391 to 799 s each on 16 vCPUs (AMD EPYC, Intel Xeon).", "RPBE relaxation of a bulk metal in the DFT code (1 atoms): 6 s on 8 vCPUs (AMD EPYC).", "RPBE relaxation of a clean slab, 2 runs (64 atoms): 14 to 157 s each on 16 vCPUs (AMD EPYC).", "RPBE single point of a clean slab, with the search for lower states, in the DFT code (64 atoms): 157 s on 16 vCPUs (AMD EPYC).", "RPBE states of a free atom in the DFT code (1 atoms): 17 s on 8 vCPUs (AMD EPYC).", "RPBE points that settle a minimum, and its search for lower states, in the DFT code, 2 runs (65 atoms): 491 to 639 s each on 16 vCPUs (AMD EPYC 9755, Intel Xeon).", "RPBE points that settle a saddle, and its search for lower states, in the DFT code, 2 runs (65 atoms): 421 to 819 s each on 16 vCPUs (Intel Xeon)."]}